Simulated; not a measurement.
{"fragment": "Ta(NH)Cl3", "formula": "TaHNCl3", "face": "ε-TaN(10-11)", "about": "Part of a network of reactions for the thermal atomic layer deposition of TaN on itself. The slab was cut from the crystal at rev-vdW-DF2's lattice (a = 5.210, c = 2.913 Å), and is 9.2 Å thick, with its lowest 58% of atoms held and N outermost. In rev-vdW-DF2 it had the lowest surface energy of 12 endings with the film's own formula, of 4 low-index faces that aren't polar, each in its smallest cell. In rev-vdW-DF2's tests of this slab with Cl, CO and an adatom, a finer k-mesh than the energies' moved an energy of adsorption by up to 0.02 eV (0.7%), a wider cell (where the site was the same) by 0.006 eV (0.3%), and more held layers by 0.03 eV (1.1%), where the percentages are of those energies' mean size. Vibrations are taken on a rigid slab, so by the reduced mass the stretch of a bond to one of its N, other than H's, can be a quarter or more too low. The film is taken to be this form of the crystal, though it may grow in another, or be amorphous.", "method": "Plane-wave PAW DFT. rev-vdW-DF2 made the structures and vibrations, from starts that learned potentials proposed, and r²SCAN+rVV10, optB88-vdW and RPBE are single points on those structures. optB88-vdW is close kin to rev-vdW-DF2, so their agreement shows little, and RPBE has no dispersion, so it binds large fragments too weakly. A star marks what is adsorbed. Each fragment is alone in its cell on a clean face, where a film that grows is crowded and rough. Energies are electronic, with no zero-point energy unless they say so. The slab is Ta48N48, with its lowest 56 atoms held, in a cell of 1.12 nm² by 25 Å, with a dipole correction. Its k-mesh is 2×2 shifted for structures and 3×3 shifted for energies, which are extrapolated from a Gaussian smearing of 0.2 eV. Each energy had a search for lower electronic states. rev-vdW-DF2's also tested for a magnet, and the other methods have spin only where it found one. Free molecules and solids were relaxed in rev-vdW-DF2 too, in cells and meshes of their own, and each method has one cutoff for them and the slab. Atoms count as bonded within 1.22 times the sum of their covalent radii plus 0.1 Å, and hollows of different stacking aren't told apart. Wavenumbers are with the slab held still, so by the reduced mass the stretch of a bond to one of its atoms is too low, by up to about half where that atom is much the lighter.", "search": "The learned potential PET-MAD relaxed 112 starts, which were made by docking it at random sites. It then tried 96 changes to the lowest. Another learned potential relaxed 144 more starts. DFT relaxed 5 of the proposed structures.", "known_errors": ["Against 9 binding energies of H, O and small molecules on Ru, Rh and Ir, derived from measurements, the mean absolute error was 0.33 eV (29% of the mean size) in rev-vdW-DF2, 0.49 (43%) in r²SCAN+rVV10, 0.33 (29%) in optB88-vdW and 0.29 (25%) in RPBE. In rev-vdW-DF2, all of them were too strong. RPBE's error is mostly that of NH₃ and two alkanes, which it binds too weakly or not at all. In rev-vdW-DF2, 7 differences between them of over 0.2 eV (0.61 on average) were 25% off, and 100% had the right sign. So rev-vdW-DF2 missed our pass mark (0.2 eV and 25%, with differences under 50% off and 85% right in sign). Trends between faces are barely tested. No measured case had a halogen, a precursor or a large ligand, or was on Mo or a compound.", "In all 26 whole reactions that were checked against tabulated enthalpies (of metal halides, carbonyls and RuO₄), all four methods put the way from the gaseous precursor to the film too far uphill, by a mean 1.6 to 1.9 eV a molecule (47% to 57% of the mean size). Their spread doesn't show this error, and how it's shared among the steps is unknown.", "A random 75 early fragments were searched again, about three times as hard and from another seed. In rev-vdW-DF2 that found a state over 0.1 eV lower (3% of a mean formation energy) in 6 of them, by at most 0.8 eV. The larger ones among them had had about 50 to 65 starts on PET-MAD, where later ones have 112."], "first_starts_that_became_something_else_on_PET-MAD": {"Ta(NH)Cl2* + Cl*": 42, "Ta(NH)Cl* + 2 Cl*": 6}, "formation_energy_eV": {"reaction": "Ta(solid) + 3 HCl(g) + NH3(g) → Ta(NH)Cl3* + 2.5 H2(g)", "rev-vdW-DF2": -7.2, "r²SCAN+rVV10": -7.71, "optB88-vdW": -7.58, "RPBE": -5.7, "range": "2.01 eV, 29% of their mean size (0.51 eV without RPBE)", "signs": "agree"}, "in_rev-vdW-DF2": {"bonded": "Ta to 1 N and 4 Ta; Cl to 1 Ta; N to 2 Ta", "bonds_to_the_slab_Å": {"Ta1–N(s)": [2.23], "Ta1–Ta(s)": [2.89, 3.12, 3.31, 3.42], "Cl3–Ta(s)": [2.47], "N5–Ta(s)": [2.12, 2.31]}, "own_bonds_Å": {"Ta1–Cl2": 2.35, "Ta1–Cl3": 2.48, "Ta1–Cl4": 2.38, "Ta1–N5": 2.06, "N5–H6": 1.03}, "bader_charge_e": -0.89, "bader_charges_e": {"Ta1": 1.9, "Cl2": -0.58, "Cl3": -0.59, "Cl4": -0.57, "N5": -1.42, "H6": 0.39}, "work_function_eV": {"clean": 4.28, "with_it": 5.17}, "d_band_centre_of_the_bonded_atoms_when_clean_eV": 0.9, "largest_move_of_a_slab_atom_Å": 0.2, "wavenumbers_cm-1": "48 63 76 100 116 125 142 172 228 291 296 311 329 536 549 818 906 3327", "poses_and_their_eV_above_it_on_the_structures_mesh": [["Ta to 1 N and 4 Ta; Cl to 1 Ta; N to 2 Ta", 0.0], ["Ta to 2 N and 4 Ta; Cl to 2 Ta (×2); N to 2 Ta", 0.14], ["Ta to 2 N and 4 Ta; Cl to 1 Ta (×2); N to 2 Ta", 0.16]], "structure_Å": "Ta1 0.00 0.00 1.46; Cl2 2.07 0.87 2.15; Cl3 -1.04 -2.21 1.92; Cl4 -0.81 0.49 3.64; N5 -1.45 1.36 0.89; H6 -2.10 1.71 1.61; Ta(s) 0.81 0.19 -1.31; Ta(s) -2.61 0.21 -0.75; Ta(s) -0.53 -2.38 -0.49; Ta(s) -0.47 2.65 -0.48; N(s) 1.18 -1.33 0.11"}, "doubts": ["Some of these results are doubtful; see the notes after them."], "notes_on_the_results": {"doubts": ["In DFT 1 of its 5 starts didn't stay whole, and the lowest of those became Ta(NH)Cl2* + Cl*, so this minimum may be a high and short-lived one, whose energy is no guide to how strongly the face binds it."]}, "run_times": ["a search for a fragment's poses with the learned potential PET-MAD (102 atoms): 1,034 s on 16 vCPUs (Intel Xeon).", "relaxations with a learned potential, and not DFT (102 atoms): 17 s on one shared H100.", "rev-vdW-DF2 relaxation of a slab, 6 runs (96 to 102 atoms): 72 to 347 s each on 16 vCPUs (AMD EPYC, Intel Xeon).", "rev-vdW-DF2 single point on a slab, with a search for lower electronic states, 3 runs (96 to 102 atoms): 51 to 1,106 s each on 16 vCPUs (AMD EPYC, Intel Xeon).", "r²SCAN+rVV10 single point on a slab, with a search for lower electronic states, 2 runs (96 to 102 atoms): 514 to 624 s each on 16 vCPUs (Intel Xeon).", "optB88-vdW single point on a slab, with a search for lower electronic states, 2 runs (96 to 102 atoms): 78 to 91 s each on 16 vCPUs (AMD EPYC).", "RPBE single point on a slab, with a search for lower electronic states, 2 runs (96 to 102 atoms): 153 to 178 s each on 16 vCPUs (Intel Xeon).", "rev-vdW-DF2 force constants of an adsorbate by finite differences in the DFT code (102 atoms): 877 s on 16 vCPUs (AMD EPYC)."]}